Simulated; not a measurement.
{"formula": "KCa2TcN4", "space_group": "Pmn2_1", "property": "band gap", "method": {"name": "HSE06, without phonons or spin–orbit coupling, but for the values that name the coupling", "program": "dft", "known_error": "In our tests on 150 semiconductors to which it gave 1 to 4 eV, HSE06 missed the measured gap by 0.3 eV on average, and was up to about 1 eV too narrow in ionic ones."}, "notes": ["Coordinates of k are in the reciprocal axes of the conventional cell.", "The remaining notes are on the crystal's structure and ground state.", "One of its competing phases is an azide, and r²SCAN makes azides too stable beside N₂. So an azide can seem stable though the real one would release energy by giving off N₂."], "structure": {"cell": {"a": 8.42, "b": 5.829, "c": 5.627}, "sites": [["K", "2a", 0, 0.2173, 0], ["Ca", "4b", 0.248, 0.2962, 0.4872], ["Tc", "2a", 0, 0.8037, 0.4608], ["N", "2a", 0, 0.1092, 0.5103], ["N", "2a", 0, 0.7614, 0.1447], ["N", "4b", 0.1813, 0.6793, 0.5788]], "relaxed_in": "r²SCAN", "starting_structure": "a calculated one from the Alexandria database"}, "values": {"band_gap_eV": 3.35, "gap_type": "indirect", "valence_top_at": "Γ", "conduction_bottom_at": "zone-boundary point k = (0.5, 0.5, 0.5)", "least_direct_gap_eV": 3.49, "least_direct_gap_at": "zone-boundary point k = (0.5, 0.5, 0.5)", "band_gap_with_spin_orbit_eV": 3.34}, "ground_state": {"method": "r²SCAN", "program": "dft", "energy_above_hull_meV_per_atom": 0, "band_gap_eV": 2.62, "magnetic_order": "none"}, "notes_on_the_results": {"notes": ["The gap with spin–orbit coupling is HSE06's, less the 0.01 eV that the coupling takes from the gap in r²SCAN on this structure."]}, "run_times": {"this_property": ["HSE06 single point (16 atoms, 32 k-points): 22 s on 16 vCPUs (Intel Xeon).", "r²SCAN+SOC single point with band energies (16 atoms, 36 k-points, with a search for the band edges over many further k-points): 82 s on 16 vCPUs (Intel Xeon).", "Together these used 28 vCPU-minutes.", "Of these, the runs added for a study of the band edges with spin–orbit coupling (methods run: r²SCAN+SOC) used 22 vCPU-minutes.", "A calculation may also rest on runs that weren't added for it."]}}